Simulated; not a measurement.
{"formula": "UAu2", "space_group": "P6/mmm", "property": "orbital make-up of the electronic states", "method": {"name": "r²SCAN, with Löwdin's projections of the states", "program": "our DFT code", "known_error": "In our tests on 61 crystals, our DFT code and VASP agreed within 0.05 eV on a centre and 1 point on a share nine times in ten, but another choice of orbitals often changes a share by 10 to 60% of itself, and typically moves a centre by 0.1 eV, or by 0.3 for an early metal's d and 0.7 for a metal's p."}, "notes": ["Our DFT code projects the states on free atoms' orbitals, made orthogonal by Löwdin's method, and our own script averages over energy, so counts and shares are approximate.", "A shell's centre is the mean energy of the middle 80% of its filled states, over all its element's atoms, and its marks are the means around their 10% and 90% points. Its count includes its share of the bonds, so a formally empty shell has one too.", "Energies are from the Fermi level, and states are counted down to −12 eV, or −17 for U 6d. A shell may have gaps between its marks, so its centre is a mean and needn't be a level. Weight in a distant band can pull a mark far out, and the centre too.", "In reality the 5f states of U are much changed by spin–orbit coupling and by correlation, which are left out, so their figures are only a rough guide.", "Densities of states are of both spins, and are converged to about 5%, except beside narrow peaks and in dips. Those at the Fermi level are averaged over about 0.1 eV, so beside a steep edge they take in its tail.", "The rest of the states lies in shells that aren't named, such as most elements' outer s, or in no orbital, as between the atoms. Most metals' empty p shells aren't projected on, so their neighbours' counts and shares take in part of that weight.", "The d shell of U is wide enough to take in part of the neighbours' states, so its weight in the filled states and at the Fermi level can be too high.", "These states are calculated without spin–orbit coupling, which would split Au 5d.", "The remaining notes are on the crystal's structure and ground state.", "A measured crystal that otherwise matches it is reported with a distortion to a lower symmetry, which the calculated one lacks.", "A partly filled 5f shell has several states in r²SCAN, and a calculation can end in one that is up to 0.1 eV per atom above the lowest, with another gap and another ranking of the magnetic orders. In our tests, r²SCAN's volumes for metals with moments on uranium ran from 4% too small to 7% too large.", "DFT can miss strong correlation in the 5f bands of uranium, so the real states at the Fermi level may be quite different.", "r²SCAN can give a metal moments that are too large, or that the real one lacks, and can choose the wrong order."], "caution": "The crystal's structure or ground state is in some doubt; see the notes after the results.", "structure": {"cell": {"a": 4.795, "c": 3.152}, "sites": [["U", "1a", 0, 0, 0], ["Au", "2d", "1/3", "2/3", 0.5]], "relaxed_in": "r²SCAN", "starting_structure": "a measured one from the Crystallography Open Database"}, "values": {"filled_shells": {"U 6d": {"electrons_per_atom": 2.9, "centre_eV": -2.9, "lower_mark_eV": -6.4, "upper_mark_eV": -0.4}, "U 5f": {"electrons_per_atom": 2.9, "centre_eV": -0.84, "lower_mark_eV": -2.9, "upper_mark_eV": -0.3}, "Au 5d": {"electrons_per_atom": 9.5, "centre_eV": -4.85, "lower_mark_eV": -6.2, "upper_mark_eV": -3.2}}, "states_at_the_fermi_level_per_eV_per_atom": 0.39, "mean_states_per_eV_per_atom_in_ranges_from_the_fermi_level": {"−1.5 to 0 eV": 0.98, "−0.3 to 0 eV": 0.61, "0 to 0.3 eV": 0.82, "0 to 1.5 eV": 1.47}, "shares_at_the_fermi_level_percent": {"U 5f": 58, "U 6d": 19, "Au 5d": 6, "the rest": 17}, "states_at_the_fermi_level_per_eV_per_atom_of_its_element": {"U 6d": 0.22, "U 5f": 0.68, "Au 5d": 0.033}}, "ground_state": {"method": "r²SCAN", "program": "our DFT code", "energy_above_hull_meV_per_atom": 0, "magnetic_order": "antiferromagnetic"}, "notes_on_the_results": {"notes": ["Within 1.5 eV of the Fermi level the density of states, per eV and atom and averaged over about 0.1 eV, is highest (2.27) at +0.40 eV. It stays above half of that from +0.23 to +0.72 eV. Within 1.5 eV of the Fermi level it is lowest (0.38) at −0.05 eV.", "The remaining notes are on the crystal's structure and ground state.", "The crystal's relaxation began in space group P-3m1 with 3 atoms in the primitive cell, and ended within 0.03 Å of the higher symmetry of space group P6/mmm.", "The ground state's moments on uranium are the spins alone, without the orbital moments that spin–orbit coupling brings. The real moments on uranium, and their order, may be quite different, and in many such metals they vanish.", "In its magnetic order, a distortion strains the crystal by up to 0.3%, which is averaged out in the structure that is given."]}, "run_times": {"this_property": ["Our DFT code, r²SCAN single point with density of states (6 atoms, 440 k-points, 2,352-point k-mesh for the density of states, spin-polarised): 31 s on 16 vCPUs (AMD EPYC)."]}}